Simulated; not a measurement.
{"formula": "HgIn2Te2Se2", "space_group": "P1", "property": "refractive index and optical absorption", "method": {"name": "r²SCAN+rVV10 by independent particles, moved to HSE06's gap, without excitons, local fields, phonons or spin–orbit coupling", "program": "dft", "known_error": "In our tests on 54 crystals with direct gaps over 1.2 eV, it missed the refractive index measured below the gap by 3% on average, while Abbe numbers were about a quarter too high, and absorption near the edge was often only half the measured."}, "notes": ["If p, d or f levels of Hg and Te form a band edge, spin–orbit coupling mixes them, which can shrink the spread between polarisations.", "The onsets share the error of HSE06's gap. In our tests on 150 semiconductors to which it gave 1 to 4 eV, HSE06 missed the measured gap by 0.3 eV on average, and was up to about 1 eV too narrow in ionic ones.", "The remaining notes are on the crystal's structure and ground state.", "Without spin–orbit coupling, a narrow gap in r²SCAN+rVV10 of a compound of Sb, Te, Hg or Tl can be too wide as well as too narrow.", "With spin–orbit coupling a gap in r²SCAN+rVV10 is usually too narrow, so it needn't be nearer the real one than the gap without."], "caution": "Some of these results are doubtful; see the notes after them.", "structure": {"cell": {"a": 6.029, "b": 6.127, "c": 7.359, "alpha": 113.71, "beta": 113.88, "gamma": 90.1}, "sites": [["Hg", "1a", 0, 0, 0], ["In", "1a", 0.2661, 0.7509, 0.4947], ["In", "1a", 0.4951, 0.5172, 0.9909], ["Te", "1a", 0.0793, 0.141, 0.7091], ["Te", "1a", 0.8546, 0.3718, 0.2795], ["Se", "1a", 0.4054, 0.8975, 0.2616], ["Se", "1a", 0.6314, 0.6006, 0.7274]], "relaxed_in": "r²SCAN+rVV10", "starting_structure": "a calculated one from the Open Quantum Materials Database"}, "values": {"refractive_index_at_long_wavelengths": 2.94, "electronic_permittivity": 8.62, "refractive_index_at_589_nm": 3.42, "refractive_index_at_589_nm_by_polarisation": {"at 40° from a": 3.31, "at 43° from b": 3.35, "at 17° from c": 3.59}, "birefringence_at_long_wavelengths": 0.153, "birefringence_at_589_nm": 0.274, "abbe_number": null, "onset_of_direct_absorption_at_1_per_μm_eV": 1.36, "onset_above_band_gap_eV": 0.11, "onset_of_direct_absorption_at_10_per_μm_eV": 2.32, "direct_absorption_at_589_nm_per_μm": 6.1, "efficiency_of_an_ideal_solar_cell_0.5_μm_thick_by_direct_absorption_percent": 29.8}, "ground_state": {"method": "r²SCAN+rVV10", "program": "dft", "energy_above_hull_meV_per_atom": 10, "magnetic_order": "none"}, "notes_on_the_results": {"notes": ["Every transition is moved up by 0.37 eV, which makes the least direct gap 1.25 eV, as in HSE06. That is also its band gap.", "The transition across r²SCAN+rVV10's least direct gap, at Γ, is allowed: its Kane energy 2|p|²/m is 3.40 eV, as a mean over polarisations. Another strong transition lies only 0.12 eV higher, and isn't counted.", "Some polarisation reaches 1 per μm at 1.27 eV, and at 1.63 eV all of them do, a spread of 0.36 eV. The first polarisation lies at 31° from b and the last at 57° from b, 86° apart.", "Up to 8 eV, the mean ε₂, smoothed by 0.1 eV, has peaks of 9.1 at 3.0 eV and 9.9 at 5.3 eV.", "Light of 589 nm lies above the direct gap, so the index there is the real part of a complex one, which we haven't tested and which can change fast with the wavelength. The mean index rises by 0.4396 from 656 to 486 nm, for an Abbe number of 5.5, which doesn't count, since the crystal absorbs at or near those wavelengths.", "Sunlight (AM1.5G) offers 37.5 mA/cm² above the band gap of 1.25 eV, of which a film 500 nm thick on a mirror, with no reflection at its front, absorbs 33.9. With only the radiative loss of a perfect absorber with that gap, a film's efficiency would be 29.8%.", "Spin–orbit coupling, which is left out, narrows the least direct gap by 0.17 eV, and may move the onsets by as much. The absorption at 589 nm could then be much stronger."]}, "run_times": {"this_property": ["HSE06 single point with band energies (7 atoms, 100 k-points, bands at 3 k-points): 24 s on 32 vCPUs (Intel Xeon).", "r²SCAN+rVV10 single point with independent-particle optics (7 atoms, 150 k-points, 75-point k-mesh for the optics, 95 bands, k·p interpolation between the k-points): 20 s on 16 vCPUs (AMD EPYC).", "r²SCAN+rVV10 single point with independent-particle optics (7 atoms, 150 k-points, 1 k-point for the optics, 12 empty bands): 18 s on 16 vCPUs (AMD EPYC).", "Together these used 23 vCPU-minutes."]}}